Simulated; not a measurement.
{"formula": "LiB3O5", "space_group": "Pna2_1", "property": "relaxed structure and ground state", "method": {"name": "PBE0", "program": "dft", "in_general": "The crystal is relaxed with density functional theory in a plane-wave PAW code, using PBE0, a hybrid functional with a quarter of exact exchange, with spin. DFT starts from a learned potential's guess (PET-MAD or PET-OMat) where that lies near the starting structure, and from the starting structure too where the guess goes far. A few collinear magnetic orders are tried wherever a moment survives, and the relaxation keeps the starting symmetry unless such an order lowers it. All this is at 0 K, for perfectly ordered crystals, without zero-point energy, spin–orbit coupling, a Hubbard U or long-range dispersion forces. Here r²SCAN relaxes each crystal first and searches its magnetic orders. PBE0 then relaxes it again on a coarser k-mesh, and its energy is corrected to the usual mesh by the change that r²SCAN shows between the two. In HSE06, where we tested it, that leaves an error of about 2 meV per atom in an insulator, and up to 20 in a metal. Where both functionals give a crystal no moments and a gap of over 0.15 eV, and r²SCAN shows that the coarser mesh displaces its structure, that is corrected in the same way."}, "structure": {"cell": {"a": 8.412, "b": 7.337, "c": 5.204}, "sites": [["Li", "4a", 0.0817, 0.0689, 0], ["B", "4a", 0.0097, 0.6649, 0.1308], ["B", "4a", 0.1586, 0.7471, 0.7553], ["B", "4a", 0.1929, 0.4407, 0.9364], ["O", "4a", 0.0594, 0.798, 0.9567], ["O", "4a", 0.0839, 0.503, 0.1342], ["O", "4a", 0.114, 0.2932, 0.7893], ["O", "4a", 0.1635, 0.8711, 0.5606], ["O", "4a", 0.24, 0.588, 0.7572]], "relaxed_in": "PBE0", "starting_structure": "a measured one from the Crystallography Open Database", "before_relaxation": {"space_group": "Pna2_1", "cell": {"a": 8.444, "b": 7.378, "c": 5.142}, "sites": [["Li", "4a", 0.0872, 0.0667, 0], ["B", "4a", 0.0097, 0.6643, 0.1448], ["B", "4a", 0.1571, 0.7485, 0.7651], ["B", "4a", 0.1943, 0.4432, 0.9481], ["O", "4a", 0.0581, 0.7978, 0.9694], ["O", "4a", 0.0865, 0.5044, 0.152], ["O", "4a", 0.1161, 0.2954, 0.8008], ["O", "4a", 0.1613, 0.8748, 0.5707], ["O", "4a", 0.2388, 0.5903, 0.7646]]}}, "values": {"volume_Å3_per_atom": 8.92, "density_g_per_cm3": 2.47, "formation_energy_eV_per_atom": -2.52, "band_gap_eV": 9.08, "least_direct_gap_eV": 9.08, "magnetic_order": "none"}, "measured": ["Measured at 293 K: a = 8.444 Å, b = 7.378 Å and c = 5.142 Å (Acta Crystallographica B, 1997; COD 2101954). The relaxed volume is 0.3% larger. In the measured cell, the relaxed fractional coordinates put every atom within 0.08 Å of its measured place."], "notes_on_the_results": {"notes": ["Relaxed LiB₃O₅: space group Pna2_1, 36 atoms in the primitive cell, 8.92 Å³ per atom, 2.47 g/cm³", "Neighbours: Li has 4 O (1 at 2.00, 2 at 2.01 and 1 at 2.13 Å) [LiO₄, with angles of 92 to 140°; 2 more O at 2.79 to 2.83 Å]. B1 and B2 have 3 O at 1.34 to 1.40 Å. B3 has 4 O (1 at 1.45, 1 at 1.46 and 2 at 1.48 Å). O1, O3, O4 and O5 have 2 B at 1.35 to 1.48 Å (119 to 126° apart) and 1 Li at 2.00 to 2.13 Å. O2 has 2 B at 1.34 and 1.45 Å (124° apart). The shortest Li–Li distance is 3.11 Å.", "Formation energy: −2.520 eV per atom, from bcc Li (space group Im-3m), α-rhombohedral B (space group R-3m) and O₂ molecules.", "Magnetism: no moments.", "r²SCAN had relaxed the crystal to 8.88 Å³ per atom.", "Band gap (PBE0): 9.08 eV, direct, at Γ. On this structure r²SCAN's gap is 7.13 eV, and direct."]}, "run_times": {"this_calculation": ["The learned potential PET-MAD, first guess at the structure, which DFT may not use (36 atoms): 16 s on 4 vCPUs (Intel Xeon).", "r²SCAN single point, 3 runs (36 atoms): from 7 s (12 k-points) to 54 s (45 k-points, spin-polarised) on 4 vCPUs, summing to 1.8 min.", "r²SCAN single point (36 atoms, 120 k-points): 7 s on 16 vCPUs (AMD EPYC).", "r²SCAN relaxation (36 atoms, 45 k-points, 6 steps): 23 s on 16 vCPUs (AMD EPYC).", "PBE0 relaxation (36 atoms, 12 k-points, 7 steps): 4.8 min on 16 vCPUs (AMD EPYC).", "r²SCAN single point with band energies, 2 runs (36 atoms, 45 k-points): 9 s (bands at 10 k-points) and 24 s (bands at 64 k-points) on 16 vCPUs.", "r²SCAN single point with band energies (36 atoms, 45 k-points, bands at 6 k-points): 20 s on 4 vCPUs (AMD EPYC).", "PBE0 single point with band energies (36 atoms, 24 k-points, bands at 2 k-points): 54 s on 16 vCPUs (AMD EPYC).", "Together these used 2.0 vCPU-hours."]}}